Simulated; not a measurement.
{"formula": "C18H16N4Pt", "space_group": "C2/c", "property": "band gap", "method": {"name": "HSE06, without phonons or spin–orbit coupling, but for the values that name the coupling", "program": "dft", "known_error": ""}, "notes": ["HSE06's band edges were sought on its k-mesh, at points where the ground state's bands lie at or near their edges, and where its own levels pointed to a narrower gap. So a place that symmetry doesn't fix is usually taken from those bands, and is only rough.", "The change that spin–orbit coupling makes to the gap is from HSE06 made self-consistent with it.", "Coordinates of k are in the reciprocal axes of the conventional cell."], "values": {"band_gap_eV": 3.66, "gap_type": "indirect", "valence_top_at": "zone-boundary point k = (1, 0, 0)", "conduction_bottom_at": "near k = (0.38, 0.02, −0.55)", "least_direct_gap_eV": 3.74, "least_direct_gap_at": "zone-boundary point k = (1, 0, 0)", "band_gap_with_spin_orbit_eV": 3.66, "least_direct_gap_with_spin_orbit_eV": 3.73}, "structure": {"cell": {"a": 14.481, "b": 11.023, "c": 9.885, "beta": 107.29}, "sites": [["N", "8f", 0.0656, 0.1725, 0.3796], ["N", "8f", 0.168, 0.3439, 0.1085], ["H", "8f", 0.0184, 0.4662, 0.9127], ["H", "8f", 0.0648, 0.2422, 0.8663], ["H", "8f", 0.0956, 0.3381, 0.6011], ["H", "8f", 0.1108, 0.4665, 0.8233], ["H", "8f", 0.1718, 0.1258, 0.0679], ["H", "8f", 0.1782, 0.3594, 0.5049], ["H", "8f", 0.2164, 0.2875, 0.6744], ["H", "8f", 0.2197, 0.0762, 0.6839], ["Pt", "4e", 0, 0.333, 0.25], ["C", "8f", 0.0352, 0.1584, 0.8135], ["C", "8f", 0.0355, 0.064, 0.3179], ["C", "8f", 0.0367, 0.4889, 0.8173], ["C", "8f", 0.0714, 0.0473, 0.8827], ["C", "8f", 0.1056, 0.3372, 0.1599], ["C", "8f", 0.1291, 0.1765, 0.5085], ["C", "8f", 0.1412, 0.042, 0.0165], ["C", "8f", 0.1574, 0.297, 0.5764], ["C", "8f", 0.1681, 0.0688, 0.5794]], "relaxed_in": "r²SCAN+rVV10", "starting_structure": "a measured one from the Crystallography Open Database"}, "ground_state": {"method": "r²SCAN+rVV10", "program": "dft", "energy_above_hull_meV_per_atom": 189, "band_gap_eV": 2.99, "band_gap_with_spin_orbit_eV": 2.98, "magnetic_order": "none"}, "notes_on_the_results": {"notes": ["The remaining notes are on the crystal's structure and ground state.", "Its volume ends 7% smaller than in the measured structure from which it began. The calculation leaves out thermal and zero-point expansion."]}, "run_times": {"this_property": ["HSE06 single point with band energies (78 atoms, 12 k-points, bands at 5 k-points): 56 s on 32 vCPUs (Intel Xeon).", "HSE06 single point with band energies (78 atoms, 9 k-points, bands at 2 k-points): 43 s on 16 vCPUs (Intel Xeon).", "HSE06+SOC single point with band energies (78 atoms, 9 k-points, bands at 2 k-points): 3.4 min on 32 vCPUs (Intel Xeon).", "Together these used 2.5 vCPU-hours."]}}